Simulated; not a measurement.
{"formula": "Na3Sc3CrTe8", "space_group": "R-3m", "property": "plasma frequency and Fermi velocity", "method": {"name": "r²SCAN+rVV10", "program": "The DFT code and BoltzTraP2 26.3.1", "known_error": "In our tests on 28 metals, its plasma frequencies missed the measured ones by 13% in the median and were mostly too high, most of all in the magnets Fe and FeSn, at 1.7 and 2.6 times the measured."}, "notes": ["BoltzTraP2 interpolated the bands from 165 irreducible k-points. The sums over the Fermi surface are at 300 K, without spin–orbit coupling. The plasma frequency is Drude's, unscreened. All electrons are taken to have one mean free path λ, which isn't calculated. Correlations that make electrons heavier are left out.", "These are the figures of the magnetic order that is given, and can change much with that order.", "The remaining notes are on the crystal's structure and ground state.", "r²SCAN+rVV10 can give a metal moments that are too large, or that the real one lacks, and can choose the wrong order."], "caution": "Some of these results are doubtful; see the notes after them.", "structure": {"cell": {"a": 8.145, "c": 22.911}, "sites": [["Na", "9d", 0.5, 0, 0.5], ["Sc", "9e", 0.5, 0, 0], ["Cr", "3a", 0, 0, 0], ["Te", "6c", 0, 0, 0.2588], ["Te", "18h", 0.1607, 0.8393, 0.072]], "relaxed_in": "r²SCAN+rVV10", "starting_structure": "a calculated one from the Alexandria database"}, "values": {"plasma_frequency_eV": 2.09, "rms_fermi_velocity_1e5_m_per_s": 5.47, "resistivity_times_mean_free_path_1e-16_ohm_m2": 64.3, "lowest_plasma_frequency_eV": 0.19, "highest_plasma_frequency_eV": 2.56, "resistivity_times_mean_free_path_along_best_axis_1e-16_ohm_m2": 43.0, "resistivity_times_mean_free_path_along_worst_axis_1e-16_ohm_m2": null, "spin_polarisation_of_current_percent": 7}, "ground_state": {"method": "r²SCAN+rVV10", "program": "dft", "energy_above_hull_meV_per_atom": 44, "magnetic_order": "ferromagnetic"}, "notes_on_the_results": {"notes": ["The plasma frequency is 2.56 eV in the ab plane and 0.19 along c, with a root mean square of 2.09.", "The resistivity times λ is 43.0 × 10⁻¹⁶ Ω m² in the ab plane and 6500 along c, with a harmonic mean of 64.3. A product of over 999 isn't given as a value, since it is only rough, and the k-mesh's noise can make it far too low.", "The mean plasma frequency is 1.53 eV for the majority spin and 1.43 eV for the minority spin, which add in squares. In these sums the two spins have 0.09 and 0.07 states per eV and atom, with root-mean-square velocities of 5.27 and 5.72 × 10⁵ m/s. With one relaxation time, the current's spin polarisation is 7%, in favour of the majority spin.", "A plasma frequency under 0.2 eV may be mostly the k-mesh's noise.", "The remaining notes are on the crystal's structure and ground state.", "The ground state's Fermi level lies about 0.6 eV below a gap of about 0.4 eV, with 1 hole between them for every 15 atoms."]}, "run_times": {"this_property": ["r²SCAN+rVV10 single point with band energies, 5 runs (15 atoms, 6×6×6 k-mesh, spin-polarised): from 13 s (bands at 28 k-points) to 1.9 min (bands at 320 k-points) on 16 vCPUs, summing to 4.4 min.", "BoltzTraP2, band interpolation and Boltzmann transport, 3 runs (15 atoms, 6 bands): from 4 s (28 irreducible k-points) to 4 s (165 irreducible k-points) on 4 vCPUs (AMD EPYC), summing to 12 s.", "Together these used 71 vCPU-minutes."]}}